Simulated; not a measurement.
{"formula": "Cr2O3", "space_group": "R-3c", "property": "relaxed structure and ground state", "method": {"name": "r²SCAN+U (U = 1 eV on Cr)", "program": "dft", "in_general": "The crystal is relaxed with density functional theory in a plane-wave PAW code, using r²SCAN+U, with spin. That is r²SCAN, a meta-GGA functional, with Dudarev's U of 1.4 eV on Ti, 1 eV on V, 1 eV on Cr, 1.7 eV on Mn, 2.5 eV on Fe, 2.3 eV on Co, 2.4 eV on Ni, 2.7 eV on Mo and 3 eV on W. DFT starts from a learned potential's guess (PET-MAD or PET-OMat) where that lies near the starting structure, and from the starting structure too where the guess goes far. A few collinear magnetic orders are tried wherever a moment survives, and the relaxation keeps the starting symmetry unless such an order, or an order of the orbitals, lowers it. All this is at 0 K, for perfectly ordered crystals, without zero-point energy, spin–orbit coupling or long-range dispersion forces. Each U acts on the metal's d orbitals, made orthogonal to its neighbours' orbitals. Shinagawa et al. fitted the values to oxides' enthalpies and cathodes' voltages (2026, arXiv:2611.35542), and we refitted V's and Fe's to measured enthalpies, since theirs act on other orbitals and are too strong on these. With a U the d electrons can settle in several states. So where a magnetic ion's electrons have a choice of orbitals, or a magnet has little or no gap, the DFT code searches for the lowest state within the cell. Where its orbitals have less symmetry than the crystal, the atoms are free to follow. Bonding puts some charge into orbitals that are formally empty, most often under 0.4 of an electron for each orbital and spin, but up to about 0.75 in those that point at the anions around trivalent or tetravalent Mn or Ni. So a d shell's printed occupations add up to more than its ion's count, by about 0.3 for a divalent ion in an oxide, 1 for a trivalent one, 2 for a tetravalent one, and 2 to 4.5 where it is formally empty.", "caveats": ["The reference energies of O₂, F₂, Cl₂ and each metal with a U, and most values of U, were fitted to measured formation enthalpies, which may have included this crystal's."]}, "values": {"volume_Å3_per_atom": 9.71, "density_g_per_cm3": 5.2, "formation_energy_eV_per_atom": -2.375, "band_gap_eV": 3.03, "least_direct_gap_eV": 3.1, "magnetic_order": "antiferromagnetic", "net_spin_moment_μB_per_formula_unit": 0.0, "largest_atomic_spin_moment_μB": 2.4}, "structure": {"cell": {"a": 4.966, "c": 13.635}, "sites": [["Cr", "12c", 0, 0, 0.1525], ["O", "18e", 0.3057, 0, 0.25]], "relaxed_in": "r²SCAN+U (U = 1 eV on Cr)", "starting_structure": "a measured one from the Crystallography Open Database", "before_relaxation": {"space_group": "R-3c", "cell": {"a": 4.957, "c": 13.592}, "sites": [["Cr", "12c", 0, 0, 0.1525], ["O", "18e", 0.3057, 0, 0.25]]}}, "measured": ["Measured at an unlisted temperature: a = 4.957 Å and c = 13.592 Å (Sawada, Materials Research Bulletin, 1994; COD 9015000). The relaxed volume is 0.7% larger. In the measured cell, the relaxed fractional coordinates put every atom within 0.01 Å of its measured place."], "notes_on_the_results": {"notes": ["Relaxed Cr₂O₃: space group R-3c, 10 atoms in the primitive cell, 9.71 Å³ per atom, 5.20 g/cm³", "Neighbours: Cr has 6 O (3 at 1.97 and 3 at 2.02 Å) [CrO₆ octahedron, angles 81 to 99°]. O has 4 Cr (2 at 1.97 and 2 at 2.02 Å). The shortest Cr–Cr distance is 2.66 Å.", "Formation energy: −2.375 eV per atom, from Cr's fitted energy and O₂'s fitted energy.", "Magnetism: antiferromagnetic, with no net moment. Spins are opposed in all of the Cr–Cr pairs at 2.66 Å and in all at 2.89 Å. The spins form alternating (012) layers, 1.4 to 2.2 Å apart. The moments within atomic spheres, whose radii are about 0.4 of each atom's shortest bond and so grow with it, are Cr ±2.40 μB.", "This is the lowest state found from 12 collinear starts. On the structure relaxed from parallel spins, rougher runs with fewer k-points give the states these energies in meV per Cr, by the share of Cr–Cr pairs that are opposed: this order (all at 2.70 Å, all at 2.92 Å and none at 3.67 Å), −37; all at 2.70 Å, 2/3 at 2.92 Å and 1/3 at 3.67 Å, −24; all at 2.70 Å, half at 2.92 Å and half at 3.67 Å, −16.6; none at 2.70 Å, all at 2.92 Å and all at 3.67 Å, −8.8; parallel, 0. With each relaxed and with the full k-points, this state lies 46 meV per Cr below parallel spins. The list leaves out further states, from −8.1 up.", "Occupations of the d shells' natural orbitals, out of 1 for each spin, with U = 1 eV on Cr: Cr, majority 0.98 × 2, 0.97, 0.31 × 2 and minority 0.24 × 2, 0.10, 0.09 × 2.", "Band gap (r²SCAN+U): 3.03 eV, indirect, from a point near k = (0.2, 0.2, 0) to a point near k = (0, 0.37, 0.67). The least direct gap is 3.10 eV, at the zone-boundary point k = (0, 0.5, 1). Here k is in the reciprocal axes of the conventional cell."]}, "run_times": {"this_calculation": ["r²SCAN+U single point, 15 runs: from 4 s (10 atoms, 4×4×4 k-mesh, spin-polarised, light settings) to 3.4 min (10 atoms, 432 k-points, spin-polarised) on 4 vCPUs (Intel Xeon), summing to 5.3 min.", "r²SCAN+U relaxation, 2 runs (10 atoms, spin-polarised): 24 s (108 k-points, 5 steps) and 50 s (98 k-points, 6 steps) on 4 vCPUs (Intel Xeon).", "r²SCAN+U relaxation (20 atoms, 60 k-points, spin-polarised, 6 steps): 37 s on 16 vCPUs (Intel Xeon).", "r²SCAN+U single point with band energies (10 atoms, 432 k-points, bands at 92 k-points, spin-polarised): 17 s on 16 vCPUs (Intel Xeon).", "r²SCAN+U single point with band energies (10 atoms, 432 k-points, bands at 40 k-points, spin-polarised): 47 s on 4 vCPUs (Intel Xeon).", "Together these used 44 vCPU-minutes."]}}